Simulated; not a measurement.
{"formula": "LiBaSb", "space_group": "P6_3/mmc", "property": "Seebeck coefficient against doping and temperature", "of": {"carriers": "electrons"}, "method": {"name": "Boltzmann equation at a constant relaxation time, on r²SCAN's bands with spin–orbit coupling and without rVV10", "program": "The DFT code and BoltzTraP2 26.3.1", "known_error": "In our tests on 18 doped crystals with gaps under 1 eV in r²SCAN, it missed 76 measured coefficients by 24 μV/K in the median, and nine in ten by under 100. Our checks add no k-points between the lines that a note describes, so a value can occasionally be off by several times what they show, above all where many bands cross near an edge, as in a supercell."}, "notes": ["Each mass is that of one parabolic band with as many electrons and the same conductivity or Seebeck coefficient. Those are of the electrons alone, and count the undoped crystal's own among them.", "The values without an axis are for grains of all orientations side by side.", "While one sign of carrier conducts, the coefficient depends on how the relaxation time changes with energy, and not on its length. The second set of values has scattering in proportion to the density of states, which in doped crystals missed measurements by more, nearly always falling short, and sometimes had the wrong sign.", "The highest power factor is sought among the dopings of 10¹⁷ to 10²¹ per cm³ that give the coefficient the carriers' own sign, and leave the Fermi level within 0.5 eV of the gap.", "Doping only moves the Fermi level in the static crystal's bands, which is crude at 10²¹ per cm³. Phonon drag and polarons are left out, and whether the crystal can be so doped or so heated isn't calculated.", "The remaining notes are on the crystal's structure and ground state.", "Without spin–orbit coupling, a narrow gap in r²SCAN+rVV10 of a compound of Sb, Te, Hg or Tl can be too wide as well as too narrow.", "With spin–orbit coupling a gap in r²SCAN+rVV10 is usually too narrow, so it needn't be nearer the real one than the gap without."], "caution": "Some of these results are doubtful; see the notes after them.", "structure": {"cell": {"a": 4.905, "c": 9.107}, "sites": [["Li", "2c", "1/3", "2/3", 0.25], ["Ba", "2a", 0, 0, 0], ["Sb", "2d", "1/3", "2/3", 0.75]], "relaxed_in": "r²SCAN+rVV10", "starting_structure": "a measured one from the Crystallography Open Database"}, "values": {"net_doping_per_cm3": [1e+18, 1e+19, 1e+20, 1e+21], "seebeck_coefficient_microvolt_per_K": {"300 K": [-508, -312, -136, -44], "600 K": [-606, -409, -220, -84], "900 K": [-529, -470, -279, -120]}, "seebeck_coefficient_with_scattering_by_density_of_states_microvolt_per_K": {"300 K": [-457, -262, -93, -3], "600 K": [-543, -346, -158, -18], "900 K": [-255, -392, -205, -42]}, "seebeck_coefficient_by_axis_microvolt_per_K": {"a": {"300 K": [-508, -312, -136, -41], "600 K": [-604, -407, -218, -80], "900 K": [-552, -467, -275, -115]}, "c": {"300 K": [-506, -310, -135, -59], "600 K": [-615, -418, -232, -104], "900 K": [-430, -488, -300, -141]}}, "conductivity_over_relaxation_time_1e18_per_ohm_m_s": {"300 K": [0.07, 0.7, 6.7, 52], "600 K": [0.063, 0.63, 6.1, 48], "900 K": [0.068, 0.55, 5.4, 43]}, "conductivity_over_relaxation_time_by_axis_1e18_per_ohm_m_s": {"a": {"300 K": [0.088, 0.88, 8.4, 63], "600 K": [0.08, 0.79, 7.7, 58], "900 K": [0.082, 0.69, 6.6, 52]}, "c": {"300 K": [0.033, 0.33, 3.1, 30], "600 K": [0.031, 0.31, 3.0, 28], "900 K": [0.039, 0.29, 2.8, 26]}}, "undoped_seebeck_coefficient_microvolt_per_K": {"600 K": -16, "900 K": -30}, "undoped_seebeck_coefficient_with_scattering_by_density_of_states_microvolt_per_K": {"600 K": 460, "900 K": 309}, "undoped_seebeck_coefficient_by_axis_microvolt_per_K": {"a": {"600 K": -148, "900 K": -115}, "c": {"600 K": 343, "900 K": 202}}, "undoped_conductivity_over_relaxation_time_1e18_per_ohm_m_s": {"600 K": 0.0012, "900 K": 0.039}, "undoped_conductivity_over_relaxation_time_by_axis_1e18_per_ohm_m_s": {"a": {"600 K": 0.0013, "900 K": 0.043}, "c": {"600 K": 0.00099, "900 K": 0.032}}, "undoped_carriers_of_each_sign_per_cm3": {"600 K": 9300000000000000.0, "900 K": 3.4e+17}, "fermi_level_above_the_conduction_band_bottom_eV": {"300 K": [-0.09, -0.03, 0.06, 0.26], "600 K": [-0.23, -0.11, 0.02, 0.24], "900 K": [-0.4, -0.23, -0.04, 0.21]}, "conductivity_mass_in_electron_masses": {"300 K": [0.4, 0.4, 0.42, 0.54], "600 K": [0.44, 0.45, 0.46, 0.59], "900 K": [0.51, 0.51, 0.52, 0.65]}, "seebeck_mass_in_electron_masses": {"300 K": [1.1, 1.1, 1.1, 1.5], "600 K": [1.2, 1.2, 1.2, 1.5], "900 K": [1.3, 1.3, 1.3, 1.5]}, "highest_power_factor_over_relaxation_time_1e10_W_per_m_K2_s": {"300 K": 12, "600 K": 37, "900 K": 63}, "doping_at_that_power_factor_per_cm3": {"300 K": 1e+20, "600 K": 5e+20, "900 K": 7e+20}, "seebeck_coefficient_at_that_power_factor_microvolt_per_K": {"300 K": -131, "600 K": -120, "900 K": -142}, "gap_of_these_bands_eV": 0.88}, "ground_state": {"method": "r²SCAN+rVV10", "program": "dft", "energy_above_hull_meV_per_atom": 0, "magnetic_order": "none"}, "notes_on_the_results": {"notes": ["The undoped crystal's own electrons and holes change the coefficient by 10 μV/K or more up to 10¹⁸ per cm³ at 900 K, and the second set's often at heavier doping and lower temperature too. Those values hang on the gap, and on giving electrons and holes the same relaxation time. r²SCAN usually makes a gap too narrow. HSE06 gives these bands a gap of 1.04 eV.", "The bands have a gap of 0.88 eV, against a gap of 1.07 eV without spin–orbit coupling.", "Within 0.3 eV of their bottom, the conduction bands have minima at M (3 valleys) and at Γ (one valley, 0.19 eV higher). Valleys with a barrier of under 15 meV between them count as one. Where two bands cross, the interpolation can make the crossing look like a valley.", "The sums count the calculated bands' states within 1.2 eV of the band edges, with BoltzTraP2's limit on the Fermi function's argument (fd._FD_XMAX) set to 60. For the second set, our script finds the mean squared velocity at each energy in bins of 0.005 meV, on up to eight randomly shifted k-meshes.", "BoltzTraP2 interpolated the bands from 333 k-points that symmetry leaves distinct, and misses further points near the edges by about 1 meV. The crystal's lattice planes lie up to 9.1 Å apart, so each k-point near a band edge was put on a line of 16 across the zone, at right angles to those planes. As a check, the sums were repeated with lines of half as many, and with a Fourier series that is smoother from one line to the next, each time with other random shifts. That changes the given tables of Seebeck coefficients and conductivities by 1% or less, with a coefficient's size taken as at least 86 μV/K and at most 500.", "The undoped values hang on the gap, and the coefficient above all on the assumption that electrons and holes have the same relaxation time. At 600 and 900 K the two sets disagree even in its sign, so the bands alone don't settle it. At 600 K they hold only for a perfect crystal, since a real one's defects can outnumber so few carriers. At 300 K so few carriers cross the gap that they aren't given."]}, "run_times": {"this_property": ["r²SCAN single point, 2 runs (6 atoms): 5 s (75 k-points) and 8 s (256 k-points) on 4 vCPUs (AMD EPYC).", "r²SCAN single point with band energies, 2 runs (6 atoms, 75 k-points): 7 s (bands at 56 k-points) and 10 s (bands at 18 k-points) on 4 vCPUs (AMD EPYC).", "r²SCAN+SOC single point with band energies, 3 runs (6 atoms, 75 k-points): from 6 s (bands at 30 k-points) to 13 s (bands at 77 k-points) on 16 vCPUs (AMD EPYC), summing to 32 s.", "r²SCAN+SOC single point with band energies (6 atoms, 75 k-points, bands at 193 k-points): 3.1 min on 4 vCPUs (Intel Xeon).", "BoltzTraP2, band interpolation and Boltzmann transport, 3 runs (6 atoms, 8 bands): from 15 s (285 irreducible k-points) to 18 s (333 irreducible k-points) on 4 vCPUs (AMD EPYC), summing to 49 s.", "BoltzTraP2, band interpolation and search for valleys (6 atoms, 8 bands, 146 irreducible k-points): 2 s on 4 vCPUs (Intel Xeon).", "Together these used 26 vCPU-minutes."]}}